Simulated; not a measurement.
{"series": "Capture at the levels of Te_Cd in zinc-blende CdTe", "what_changes": "the charge", "about": "These values are gathered from the members' own records, and the series may have further members that aren't given here. A pair of members is compared in the methods that have both. The methods disagree on it if two put it in opposite orders, each by more than any stated margin, and it's otherwise too close to tell if one is within that margin. Signs are counted likewise. A percentage is null where the mean size is within the margin. Agreement between methods doesn't show that they're right.", "quantities": [{"quantity": "the level above the valence band, in eV", "methods_and_checks": ["DFT, in supercells of 120 to 224 sites, with the screened hybrid HSE06, r²SCAN with 1/ε∞ of exact exchange (DD-r²SCAN), the middle-range hybrid HISS and plain r²SCAN. Each has its own band edges and its own curves, along the line between the two charges' minima. A small v is a vacancy. HSE06's levels passed their lab check, missing 55 measured ones, mostly in Si, Ge and GaN, by 0.13 eV on average (10% of the gap), while HISS's and r²SCAN's failed it. HSE06's differences within a host missed by 0.14 eV, nearly their own mean size, its only three in oxides were about 0.4 eV too shallow, and no gate oxide or silicon nitride was checked."], "members": [{"member": "(+2/+1)", "note": "Its own record has further notes. It's outside the gap in r²SCAN.", "HSE06": 0.22, "DD-r²SCAN": 0.26, "HISS": 0.27, "r²SCAN": 0.0}, {"member": "(+1/0)", "HSE06": 0.44, "DD-r²SCAN": 0.55, "HISS": 0.51}]}, {"quantity": "the mean of the two charges' relaxation energies, in eV", "methods_and_checks": ["DFT, in supercells of 120 to 224 sites, with the screened hybrid HSE06, r²SCAN with 1/ε∞ of exact exchange (DD-r²SCAN), the middle-range hybrid HISS and plain r²SCAN. Each has its own band edges and its own curves, along the line between the two charges' minima. A small v is a vacancy. These missed their lab check: 20 in HSE06, mostly in GaN, were too large by 0.17 eV on average (53% of their mean), as an offset and not a factor, though changes within a host were good to 28%."], "members": [{"member": "(+2/+1)", "note": "Its own record has further notes.", "HSE06": 0.67, "DD-r²SCAN": 0.7, "HISS": 0.72, "r²SCAN": 0.59}, {"member": "(+1/0)", "HSE06": 0.38, "DD-r²SCAN": 0.38, "HISS": 0.41, "r²SCAN": 0.33}], "agreement": {"margin": 0.03, "all methods": {"on_each_member's_sign": {"disagree": 0}, "on_each_pair's_order": {"disagree": 0}}, "DD-r²SCAN against HSE06": {"on_each_member's_sign": {"disagree": 0}, "on_each_pair's_order": {"disagree": 0}, "mean_difference": 0.015, "mean_absolute_difference_as_percent_of_the_mean_size": 2.9, "mean_absolute_difference_in_changes_between_members_as_percent_of_their_mean_size": 10.3}, "HISS against HSE06": {"on_each_member's_sign": {"disagree": 0}, "on_each_pair's_order": {"disagree": 0}, "mean_difference": 0.04, "mean_absolute_difference_as_percent_of_the_mean_size": 7.6, "mean_absolute_difference_in_changes_between_members_as_percent_of_their_mean_size": 6.9}, "r²SCAN against HSE06": {"on_each_member's_sign": {"disagree": 0}, "on_each_pair's_order": {"disagree": 0}, "mean_difference": -0.065, "mean_absolute_difference_as_percent_of_the_mean_size": 12.4, "mean_absolute_difference_in_changes_between_members_as_percent_of_their_mean_size": 10.3}}}, {"quantity": "the classical barrier to capturing an electron, in eV, where the level is in the gap and the curves give one under 2.5", "methods_and_checks": ["DFT, in supercells of 120 to 224 sites, with the screened hybrid HSE06, r²SCAN with 1/ε∞ of exact exchange (DD-r²SCAN), the middle-range hybrid HISS and plain r²SCAN. Each has its own band edges and its own curves, along the line between the two charges' minima. A small v is a vacancy. These missed their lab check: half of 16 in HSE06 were 0.12 to 2.3 eV where the measured activation energy is under 0.09, so a high one doesn't show that the real capture is slow."], "members": [{"member": "(+2/+1)", "note": "Its own record has further notes. HSE06's, DD-r²SCAN's and HISS's rest on an extended curve.", "HSE06": 0.09}, {"member": "(+1/0)", "note": "DD-r²SCAN's and HISS's rest on an extended curve."}]}, {"quantity": "the classical barrier to capturing a hole, in eV, where the level is in the gap and the curves give one under 2.5", "methods_and_checks": ["DFT, in supercells of 120 to 224 sites, with the screened hybrid HSE06, r²SCAN with 1/ε∞ of exact exchange (DD-r²SCAN), the middle-range hybrid HISS and plain r²SCAN. Each has its own band edges and its own curves, along the line between the two charges' minima. A small v is a vacancy. These missed their lab check: half of 16 in HSE06 were 0.12 to 2.3 eV where the measured activation energy is under 0.09, so a high one doesn't show that the real capture is slow."], "members": [{"member": "(+2/+1)", "note": "Its own record has further notes.", "HSE06": 0.07, "DD-r²SCAN": 0.06, "HISS": 0.07}, {"member": "(+1/0)", "note": "HISS's rests on an extended curve.", "HSE06": 0.07, "HISS": 0.06, "r²SCAN": 0.0}], "agreement": {"margin": 0.03, "all methods": {"on_each_member's_sign": {"disagree": 0}, "on_each_pair's_order": {"agree": 0, "disagree": 0}}, "HISS against HSE06": {"on_each_member's_sign": {"disagree": 0}, "on_each_pair's_order": {"agree": 0, "disagree": 0}, "mean_difference": -0.005, "mean_absolute_difference_as_percent_of_the_mean_size": 7.1, "mean_absolute_difference_in_changes_between_members_as_percent_of_their_mean_size": null}}}]}